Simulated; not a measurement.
{"material": "amorphous SiO₂/largely crystalline HfO₂ with an oxide layer of 75% Na and 25% Mo", "family": "dipole layers between amorphous silica and largely crystalline hafnia", "design": {"dopant": "Na", "codopant": "Mo", "share": 25}, "added_cations_1e14_per_cm2": {"Mo": 1.81, "Na": 5.44}, "method": "Learned potentials made this structure. NEP89 quenched the two films, and PET-MAD relaxed them, and then, with every mass set to 25 u, melted the middle of the stack at 5000 K, held it at 3200 K for 4.5 ps, cooled it to 1400 K in 9 ps and then to 100 K, and relaxed it. r²SCAN at 500 eV (PAW, Γ point, dipole correction) then relaxed it for up to 12 steps, towards 0.12 eV/Å. Atoms tagged 0 stayed where the potentials put them, and those tagged 2 moved as one body. The undoped stacks' and crystalline oxides' values were calculated beforehand in the DFT code, with the same PAW files. A threshold shift is the vacuum step of a blank, which is the same stack with a layer of HfO₂, less this stack's.", "check_against_measurements": "This method missed its check: for six elements, differences between mean shifts were 0.32 V off, where 0.25 was allowed and predicting no change gives 0.44. That supports a large change's direction, and not its size. The other quantities are unchecked. No measured shift was compared for Mo. No measured shift was compared for Na.", "limits": "There is no silicon channel, gate metal or fixed charge, and the layer was put at the interface by hand. The potentials have no explicit long-range electrostatics. PET-MAD's energies favour large dipoles more than r²SCAN's do, so it probably exaggerates differences between layers. The slab's free faces can set its gap. The melt's height is fixed by an assumed volume for each oxide, which the added thickness mostly repeats.", "note": "This is one small glass. Its step scatters from glass to glass by 0.6 to 1.2 V, depending on the layer, so only the mean of many is a prediction. A state's shares are as the DFT code divides it among the atoms, and another division would give other shares.", "zero_of_the_shifts": "The blank only adds HfO₂ to HfO₂, which should shift nothing, yet its vacuum step lies 0.26 ± 0.05 V from that of the stack with no layer, for an unknown cause. So the zero of these shifts is unsure by about that much, and those from the blank were mostly more negative than the measured ones.", "threshold_shift_of_all_cells_V": {"mean": -1.388, "standard_error": 0.07, "cells": 127, "mean_from_the_stack_with_no_layer": -1.122}, "r2SCAN": {"vacuum_step_hafnia_less_silica_eV": -0.951, "slab_gap_eV": 2.397, "highest_filled_state_shares": {"O": 0.93, "Si": 0.03, "Hf": 0.0, "Na": 0.03, "Mo": 0.0}, "lowest_empty_state_shares": {"O": 0.35, "Si": 0.0, "Hf": 0.07, "Na": 0.01, "Mo": 0.56}, "threshold_shift_V": 0.217, "largest_force_left_eV_per_angstrom": 0.09, "dopants": {"Mo": {"effective_coordination_number": 4.32, "oxygen_bond_angstrom": 1.84, "share_of_its_oxygens_on_Si": 0.0, "share_of_its_oxygens_on_Hf": 0.78}, "Na": {"effective_coordination_number": 3.32, "oxygen_bond_angstrom": 2.31, "share_of_its_oxygens_on_Si": 0.58, "share_of_its_oxygens_on_Hf": 0.37}}, "Si_O_Si_bridges": 45, "oxygens_on_one_Si": 6, "O_O_bonds": 0}, "structure_from_the_learned_potentials": {"cell_angstrom": [10.5, 10.5, 29.0], "elements": "O O Si O O O O O O O Si O O O Si Si O O Si Si O O Si Si O O Si O Si Si O Si Si Si Si Si O Si Si O Si O Si O O O O O Si O O O O O O Si O O O O O O O Si O O Si O O O O O O Hf Hf Hf O O O Hf O O O O O Hf O O O Hf Hf Hf O O O Hf O O O O O Hf O O O O O O O Hf O O O O Hf O Hf O O Hf Hf O O O Hf O O O O O Hf O Hf Hf Hf Hf O Hf O O O Hf O Hf Na Na Mo O O O O O O Mo O Na Na O O Na Na", "tags": "10100010110100101111011010000011100011111111101011110000100000100001011122112221211122111112122221211212212122121111121221112222222111121112222111111111111111111", "positions_angstrom": [[8.379, 8.779, 10.144], [10.096, 2.97, 6.225], [1.75, 10.06, 11.287], [10.276, 7.886, 8.349], [8.275, 9.634, 7.705], [0.673, 5.413, 7.467], [8.062, 4.089, 10.651], [6.567, 9.819, 5.56], [1.179, 6.57, 9.992], [1.217, 8.728, 11.978], [7.968, 6.648, 6.574], [6.192, 5.966, 13.621], [10.433, 0.871, 7.77], [6.603, 4.826, 8.566], [6.272, 6.894, 12.363], [10.237, 1.318, 6.215], [4.236, 7.945, 15.855], [7.292, 1.287, 12.631], [8.891, 1.1, 12.247], [0.879, 7.129, 11.565], [8.426, 7.992, 5.718], [2.962, 3.256, 10.999], [5.765, 0.846, 12.389], [3.906, 7.888, 8.124], [5.812, 9.897, 11.602], [9.047, 0.356, 5.591], [1.273, 0.52, 8.601], [5.052, 3.951, 6.745], [8.095, 9.594, 6.092], [8.754, 8.41, 8.657], [5.106, 1.736, 11.214], [4.581, 8.96, 11.131], [4.431, 2.864, 10.362], [2.573, 0.771, 6.061], [4.541, 2.48, 7.196], [5.128, 10.182, 6.226], [1.453, 1.114, 11.74], [1.55, 2.46, 10.797], [8.725, 8.527, 11.7], [7.453, 8.023, 12.57], [6.721, 4.86, 10.175], [4.78, 7.611, 12.047], [4.899, 1.647, 15.315], [3.342, 9.929, 11.469], [1.818, 6.283, 12.48], [2.347, 10.496, 7.497], [9.203, 9.975, 12.234], [4.578, 6.407, 7.975], [9.363, 3.217, 10.197], [0.319, 3.502, 10.93], [6.678, 6.292, 10.886], [9.056, 1.682, 10.664], [7.896, 7.128, 8.143], [5.435, 1.147, 6.907], [3.135, 2.264, 6.399], [9.962, 4.317, 7.188], [9.721, 1.888, 13.32], [4.354, 2.448, 8.802], [2.32, 7.533, 7.886], [6.473, 6.124, 6.217], [8.878, 5.3, 6.464], [1.109, 0.936, 5.38], [4.285, 8.432, 9.616], [0.96, 6.769, 8.361], [9.624, 3.639, 8.634], [4.681, 8.892, 7.111], [5.628, 5.337, 7.368], [1.676, 1.926, 9.274], [3.78, 10.468, 5.301], [9.754, 7.262, 11.766], [6.258, 2.41, 15.583], [1.194, 9.923, 9.759], [5.771, 5.6, 21.688], [7.026, 2.098, 23.269], [8.763, 3.792, 18.108], [5.746, 2.024, 19.601], [8.494, 5.602, 21.875], [5.772, 2.099, 21.687], [5.734, 0.35, 23.644], [2.994, 7.431, 17.556], [5.732, 7.355, 23.644], [1.844, 0.291, 19.753], [6.724, 9.968, 17.741], [9.165, 4.178, 16.208], [0.479, 3.851, 23.636], [9.61, 7.351, 22.162], [9.376, 6.95, 16.237], [1.827, 7.17, 19.263], [4.077, 5.558, 17.917], [3.271, 0.293, 18.208], [8.396, 0.445, 18.551], [7.028, 9.097, 23.269], [4.43, 8.957, 18.11], [3.246, 2.102, 21.884], [5.774, 9.096, 21.686], [9.608, 3.851, 22.161], [0.48, 0.35, 23.637], [9.854, 7.321, 20.0], [8.496, 9.1, 21.876], [1.632, 6.735, 16.267], [7.048, 7.516, 19.487], [4.358, 7.354, 22.174], [6.446, 9.451, 14.849], [8.175, 7.349, 23.692], [2.92, 3.851, 23.696], [7.339, 2.36, 18.47], [5.732, 3.853, 23.644], [1.883, 3.865, 19.257], [8.173, 3.851, 23.688], [1.771, 9.1, 23.269], [9.838, 3.778, 19.984], [0.478, 7.351, 23.637], [6.82, 7.612, 16.806], [9.778, 1.932, 18.027], [5.591, 5.747, 19.432], [1.918, 1.776, 17.7], [0.745, 2.016, 19.444], [0.522, 5.595, 21.68], [7.341, 5.247, 18.428], [1.772, 5.598, 23.268], [7.027, 5.601, 23.269], [9.417, 9.112, 18.183], [4.519, 0.318, 19.974], [5.279, 4.218, 10.631], [9.609, 0.352, 22.163], [3.244, 9.103, 21.883], [2.919, 0.351, 23.699], [3.244, 5.602, 21.882], [0.518, 2.099, 21.682], [8.175, 0.349, 23.691], [4.36, 0.352, 22.175], [9.856, 0.339, 20.029], [8.584, 7.171, 18.201], [0.62, 9.069, 19.429], [5.86, 9.121, 19.598], [4.36, 3.853, 22.172], [4.586, 7.372, 20.092], [2.975, 3.5, 17.382], [4.345, 2.154, 18.205], [0.521, 9.096, 21.682], [8.492, 2.1, 21.875], [1.773, 2.1, 23.268], [2.918, 7.351, 23.697], [0.778, 5.513, 19.67], [2.886, 7.353, 14.069], [7.867, 7.327, 14.684], [0.089, 5.57, 15.917], [10.012, 5.572, 18.147], [10.495, 5.402, 14.245], [7.096, 0.303, 20.047], [3.684, 2.773, 15.594], [1.898, 9.229, 17.775], [5.03, 3.901, 20.064], [5.714, 8.973, 16.305], [4.873, 1.064, 13.728], [0.974, 2.68, 14.442], [3.402, 5.61, 11.168], [1.345, 4.201, 16.414], [4.505, 0.3, 16.259], [5.728, 4.626, 15.332], [8.167, 2.718, 14.624]]}, "structure_after_r2SCAN": {"cell_angstrom": [10.5, 10.5, 29.0], "elements": "O O Si O O O O O O O Si O O O Si Si O O Si Si O O Si Si O O Si O Si Si O Si Si Si Si Si O Si Si O Si O Si O O O O O Si O O O O O O Si O O O O O O O Si O O Si O O O O O O Hf Hf Hf O O O Hf O O O O O Hf O O O Hf Hf Hf O O O Hf O O O O O Hf O O O O O O O Hf O O O O Hf O Hf O O Hf Hf O O O Hf O O O O O Hf O Hf Hf Hf Hf O Hf O O O Hf O Hf Na Na Mo O O O O O O Mo O Na Na O O Na Na", "tags": "10100010110100101111011010000011100011111111101011110000100000100001011122112221211122111112122221211212212122121111121221112222222111121112222111111111111111111", "positions_angstrom": [[8.353, 8.765, 10.137], [10.096, 2.97, 6.225], [1.745, 10.022, 11.282], [10.276, 7.886, 8.349], [8.275, 9.634, 7.705], [0.673, 5.413, 7.467], [8.063, 4.058, 10.647], [6.567, 9.819, 5.56], [1.176, 6.548, 9.982], [1.195, 8.692, 11.969], [7.968, 6.648, 6.574], [6.169, 5.813, 13.499], [10.433, 0.871, 7.77], [6.603, 4.826, 8.566], [6.247, 6.827, 12.31], [10.237, 1.318, 6.215], [4.159, 7.608, 15.699], [7.275, 1.216, 12.572], [8.877, 1.036, 12.196], [0.855, 7.09, 11.543], [8.426, 7.992, 5.718], [2.969, 3.22, 11.017], [5.76, 0.74, 12.313], [3.906, 7.888, 8.124], [5.832, 9.818, 11.497], [9.047, 0.356, 5.591], [1.273, 0.52, 8.601], [5.052, 3.951, 6.745], [8.095, 9.594, 6.092], [8.754, 8.41, 8.657], [5.1, 1.668, 11.171], [4.566, 8.9, 11.119], [4.432, 2.833, 10.365], [2.573, 0.771, 6.061], [4.541, 2.48, 7.196], [5.128, 10.182, 6.226], [1.464, 1.078, 11.744], [1.552, 2.433, 10.812], [8.695, 8.474, 11.685], [7.434, 7.943, 12.552], [6.721, 4.828, 10.169], [4.76, 7.551, 12.026], [4.815, 1.363, 15.226], [3.333, 9.866, 11.477], [1.758, 6.234, 12.48], [2.347, 10.496, 7.497], [9.184, 9.916, 12.217], [4.578, 6.407, 7.975], [9.364, 3.187, 10.189], [0.314, 3.464, 10.932], [6.664, 6.283, 10.82], [9.052, 1.639, 10.624], [7.896, 7.128, 8.143], [5.435, 1.147, 6.907], [3.135, 2.264, 6.399], [9.962, 4.317, 7.188], [9.703, 1.804, 13.277], [4.354, 2.448, 8.802], [2.32, 7.533, 7.886], [6.473, 6.124, 6.217], [8.878, 5.3, 6.464], [1.109, 0.936, 5.38], [4.267, 8.416, 9.607], [0.96, 6.769, 8.361], [9.624, 3.639, 8.634], [4.681, 8.892, 7.111], [5.628, 5.337, 7.368], [1.681, 1.917, 9.283], [3.78, 10.468, 5.301], [9.732, 7.219, 11.729], [6.147, 2.171, 15.516], [1.191, 9.912, 9.752], [5.7, 5.202, 21.509], [6.955, 1.7, 23.091], [8.7, 3.41, 17.94], [5.682, 1.631, 19.432], [8.423, 5.205, 21.696], [5.701, 1.701, 21.509], [5.663, -0.048, 23.466], [2.94, 7.061, 17.42], [5.661, 6.957, 23.465], [1.768, -0.098, 19.588], [6.63, 9.619, 17.576], [9.133, 3.813, 16.052], [0.408, 3.453, 23.457], [9.539, 6.953, 21.984], [9.337, 6.583, 16.085], [1.754, 6.785, 19.101], [4.002, 5.158, 17.736], [3.194, -0.076, 18.045], [8.324, 0.068, 18.39], [6.957, 8.699, 23.091], [4.356, 8.597, 17.941], [3.175, 1.704, 21.705], [5.704, 8.698, 21.507], [9.538, 3.453, 21.983], [0.409, -0.048, 23.458], [9.778, 6.93, 19.825], [8.425, 8.702, 21.697], [1.574, 6.41, 16.118], [6.973, 7.131, 19.308], [4.287, 6.956, 21.995], [6.367, 9.168, 14.711], [8.105, 6.951, 23.514], [2.85, 3.453, 23.517], [7.286, 1.981, 18.343], [5.662, 3.455, 23.466], [1.826, 3.481, 19.144], [8.102, 3.453, 23.509], [1.7, 8.702, 23.09], [9.767, 3.391, 19.807], [0.408, 6.953, 23.458], [6.746, 7.263, 16.626], [9.712, 1.547, 17.849], [5.539, 5.356, 19.262], [1.853, 1.418, 17.555], [0.673, 1.629, 19.272], [0.451, 5.197, 21.501], [7.278, 4.868, 18.248], [1.701, 5.201, 23.089], [6.957, 5.203, 23.09], [9.341, 8.727, 18.016], [4.449, -0.072, 19.8], [5.293, 4.175, 10.648], [9.538, -0.046, 21.985], [3.173, 8.705, 21.705], [2.849, -0.046, 23.52], [3.174, 5.204, 21.703], [0.448, 1.701, 21.503], [8.104, -0.048, 23.512], [4.289, -0.046, 21.996], [9.786, -0.045, 19.853], [8.519, 6.784, 18.036], [0.545, 8.685, 19.249], [5.793, 8.736, 19.426], [4.29, 3.455, 21.994], [4.509, 6.972, 19.894], [2.938, 3.165, 17.289], [4.281, 1.767, 18.046], [0.45, 8.698, 21.503], [8.421, 1.702, 21.696], [1.702, 1.702, 23.089], [2.847, 6.953, 23.518], [0.707, 5.129, 19.503], [2.581, 7.454, 14.072], [7.85, 7.016, 14.581], [0.06, 5.208, 15.779], [9.94, 5.19, 17.99], [10.531, 5.0, 14.108], [7.035, -0.097, 19.888], [3.566, 2.451, 15.465], [1.826, 8.847, 17.609], [4.966, 3.512, 19.88], [5.639, 8.629, 16.147], [4.836, 0.839, 13.628], [0.964, 2.343, 14.519], [3.413, 5.548, 11.284], [1.306, 3.874, 16.346], [4.413, -0.029, 16.096], [5.488, 4.387, 15.106], [8.044, 2.541, 14.516]]}, "run_times": ["melt and quench of 2 cells with the learned potential PET-MAD, 64 runs (161 atoms): 1,928 to 7,036 s each on 4 vCPUs (AMD EPYC, Intel Xeon).", "r²SCAN relaxation, 127 runs (161 atoms): 103 to 718 s each on 16 vCPUs (AMD EPYC, Intel Xeon).", "HSE06 single point, 4 runs (161 atoms): 745 to 790 s each on 16 vCPUs (AMD EPYC, Intel Xeon)."]}